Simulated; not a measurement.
{"formula": "Pd2In", "space_group": "Pnma", "property": "core-level shift in X-ray photoemission", "of": {"line": "Pd 3d", "reference": "palladium, in space group 225"}, "method": {"name": "r²SCAN without spin–orbit coupling, with a core electron lifted to the Fermi level on one atom in a supercell of 48 atoms, and the valence electrons relaxed (ΔSCF). Our own script subtracts the reference crystal's result", "program": "VASP 6.6.1", "known_error": "In our tests on 43 lines of metals it missed the measured shifts by 0.3 eV on average, and Pd's and Pt's in intermetallics were about 0.6 too high."}, "notes": ["The sites of Pd are numbered as the structure lists them, and a value without a site is the mean over its atoms.", "A positive shift is a higher binding energy than the reference's. The initial-state part is from the level's depth in the ground state, and the screening part is positive where the hole is screened less well than in the reference. Satellites, vibrations and surfaces are left out.", "The level's depth is from the crystal's own cell, and the screening part from two runs of the supercell with the same settings, with the hole and without. There the hole's atom is a species of its own, and the others may have softer PAW files.", "The reference was calculated at its measured structure."], "values": {"binding_energy_from_the_fermi_level_eV": 335.9, "binding_energy_shift_eV": 0.82, "initial_state_part_eV": 0.16, "screening_part_eV": 0.65, "binding_energy_from_the_fermi_level_by_site_eV": {"Pd1": 335.82, "Pd2": 335.97}, "binding_energy_shift_by_site_eV": {"Pd1": 0.74, "Pd2": 0.89}, "initial_state_part_by_site_eV": {"Pd1": 0.11, "Pd2": 0.21}, "screening_part_by_site_eV": {"Pd1": 0.63, "Pd2": 0.68}, "counted_from": "the Fermi level", "reference_counted_from": "the Fermi level"}, "structure": {"cell": {"a": 5.654, "b": 4.234, "c": 8.279}, "sites": [["Pd", "4c", 0.0677, 0.25, 0.2301], ["Pd", "4c", 0.1578, 0.25, 0.572], ["In", "4c", 0.1772, 0.25, 0.9]], "relaxed_in": "r²SCAN", "starting_structure": "a calculated one from the Materials Project"}, "ground_state": {"method": "r²SCAN", "program": "our DFT code", "energy_above_hull_meV_per_atom": 0, "magnetic_order": "none"}, "run_times": {"this_property": ["VASP, r²SCAN ground state with its core levels, 2 runs: 15 s (1 atom, 24×24×24 k-mesh) and 5.9 min (12 atoms, 480 k-points) on 16 vCPUs.", "VASP, r²SCAN ΔSCF core-level binding energy from a ground state and a core-hole run, 3 runs: from 4.9 min (27 atoms, 4×4×4 k-mesh) to 15 min (48 atoms, 3×3×3 k-mesh) on 16 vCPUs, summing to 30 min.", "Together these used 9.8 vCPU-hours.", "Its runs, timed or not, include those on its reference."]}}